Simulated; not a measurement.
{"formula": "Na2Ni3O7", "space_group": "P-1", "property": "Bader charges", "method": {"name": "r²SCAN+U (U = 2.4 eV on Ni), with Bader's analysis of the density", "program": "our DFT code", "known_error": "In our tests on over 100 crystals, our DFT code's and VASP's mean charges of an element differed by 0.01 e in the median, and by about 0.3 e at most, in perchlorates, where our DFT code's match a calculation with all the electrons."}, "notes": ["Sites are numbered by element in the order of the structure's list, and are given only where an element's atoms differ by 0.05 e or more.", "A Bader charge is not an oxidation state: in a salt it's usually smaller, and in an alloy it also counts how the atoms share the space.", "Our own script averages the atoms' charges, and gives any maximum of the density on a bond between two like atoms of a non-metal or metalloid to those atoms.", "The remaining notes are on the crystal's structure and ground state.", "In a compound of low-spin Fe, Co or Ni without moments, the gap in r²SCAN+U can be too wide as well as too narrow."], "caution": "The crystal's structure or ground state is in some doubt; see the notes after the results.", "values": {"mean_charges_e": {"Na": 0.89, "Ni": 1.54, "O": -0.91}, "charges_of_unlike_sites_e": {"O1": -0.9, "O2": -0.91, "O3": -0.91, "O4": -0.95, "O5": -0.9, "O6": -0.93, "O7": -0.91}, "mean_basin_volumes_Å3": {"Na": 8.7, "Ni": 6.7, "O": 13.0}}, "structure": {"cell": {"a": 6.346, "b": 6.903, "c": 7.343, "alpha": 110.79, "beta": 101.09, "gamma": 112.36}, "sites": [["Na", "2i", 0.1769, 0.1851, 0.3836], ["Na", "2i", 0.245, 0.3012, -0.0258], ["Ni", "2i", 0.1414, 0.6425, 0.4245], ["Ni", "2i", 0.2838, 0.7836, 0.8584], ["Ni", "2i", 0.4292, 0.9235, 0.2827], ["O", "2i", 0.0457, 0.3596, 0.1972], ["O", "2i", 0.1134, 0.7976, 0.2732], ["O", "2i", 0.1901, 0.5145, 0.6122], ["O", "2i", 0.236, 0.9163, 0.6788], ["O", "2i", 0.3692, 0.6778, 0.0404], ["O", "2i", 0.377, 0.0551, 0.1079], ["O", "2i", 0.4699, 0.7944, 0.4612]], "relaxed_in": "r²SCAN+U (U = 2.4 eV on Ni)", "starting_structure": "a guess, made by putting other elements into another crystal's structure, and relaxing or resizing it with learned potentials"}, "ground_state": {"method": "r²SCAN+U", "program": "our DFT code", "energy_above_hull_meV_per_atom": 51, "magnetic_order": "none"}, "notes_on_the_results": {"notes": ["The remaining notes are on the crystal's structure and ground state.", "The crystal's relaxation moved far from the starting structure."]}, "run_times": {"this_property": ["Our DFT code, r²SCAN+U single point with Bader charges (24 atoms, 150 k-points): 57 s on 16 vCPUs (Intel Xeon)."]}}